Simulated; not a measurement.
{"formula": "LaAsO3", "space_group": "R-3m", "property": "spin–orbit splittings at the band edges", "method": {"name": "r²SCAN with spin–orbit coupling", "program": "dft", "known_error": "In our tests on 11 semiconductors with no atom heavier than tellurium, r²SCAN's split-off energies were typically 5% under the measured ones (in Carrier and Wei, arXiv:cond-mat/0403409), while its gaps are usually too narrow, and its spin splittings have had only one test against measurement (Sakano et al., arXiv:1205.3005)."}, "notes": ["The bands, and so the gap, were made self-consistent with spin–orbit coupling, with no atom moved.", "The crystal has an inversion, which with time reversal keeps every level twofold, so no band's spins are split.", "Coordinates of k are in the reciprocal axes of the conventional cell.", "The remaining notes are on the crystal's structure and ground state.", "The gap in r²SCAN+rVV10 is typically 20 to 30% too narrow, by our tests."], "caution": "The crystal's structure or ground state is in some doubt; see the notes after the results.", "structure": {"cell": {"a": 6.353, "c": 16.141}, "sites": [["La", "6c", 0, 0, 0.1259], ["As", "6c", 0, 0, 0.3156], ["O", "18h", 0.1363, 0.8637, 0.7446]], "relaxed_in": "r²SCAN+rVV10", "starting_structure": "a calculated one from the Alexandria database"}, "values": {"r²SCAN_gap_without_the_coupling_eV": 4.28, "r²SCAN_gap_with_the_coupling_eV": 4.28, "valence_top_at": "near k = (0.25, 0.21, 0.04)", "conduction_bottom_at": "zone-boundary point k = (0, 0, 1.5)", "valence_spin_splitting_meV": 0, "valence_spin_splitting_coefficient_α_eV_Å": 0, "conduction_spin_splitting_meV": 0, "conduction_spin_splitting_coefficient_α_eV_Å": 0}, "ground_state": {"method": "r²SCAN+rVV10", "program": "dft", "energy_above_hull_meV_per_atom": 205, "magnetic_order": "none"}, "notes_on_the_results": {"notes": ["Without the coupling, neither edge is a threefold level that lies clear of the other bands, so no split-off energy is given.", "The remaining notes are on the crystal's structure and ground state.", "The crystal lies 205 meV per atom above another structure of this formula, one from the Materials Project in space group P2_1/m."]}, "run_times": {"this_property": ["r²SCAN single point, 2 runs (10 atoms): 8 s (4×4×4 k-mesh) and 12 s (6×6×6 k-mesh) on 4 vCPUs (Intel Xeon).", "r²SCAN single point with band energies, 3 runs (10 atoms, 4×4×4 k-mesh): from 12 s (bands at 22 k-points) to 15 s (bands at 28 k-points) on 4 vCPUs (Intel Xeon), summing to 42 s.", "r²SCAN+SOC single point with band energies (10 atoms, 4×4×4 k-mesh, with a search for the band edges over many further k-points): 7 s on 16 vCPUs (Intel Xeon).", "Together these used 6.0 vCPU-minutes."]}}